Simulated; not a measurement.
{"formula": "Sc4RhPd2Zn", "space_group": "R-3m", "property": "Bader charges", "method": {"name": "r²SCAN, with Bader's analysis of the density", "program": "our DFT code", "known_error": "In our tests on over 100 crystals, our DFT code's and VASP's mean charges of an element differed by 0.01 e in the median, and by about 0.3 e at most, in perchlorates, where our DFT code's match a calculation with all the electrons."}, "notes": ["A Bader charge is not an oxidation state: in a salt it's usually smaller, and in an alloy it also counts how the atoms share the space.", "Our own script averages the atoms' charges, and gives any maximum of the density on a bond between two like atoms of a non-metal or metalloid to those atoms.", "Electrons between the atoms, as in an electride, count as an atom's unless the density has a maximum there."], "values": {"mean_charges_e": {"Sc": 1.57, "Rh": -1.81, "Pd": -1.72, "Zn": -1.02}, "mean_basin_volumes_Å3": {"Sc": 11.0, "Rh": 25.3, "Pd": 25.5, "Zn": 21.5}}, "structure": {"cell": {"a": 4.639, "c": 22.803}, "sites": [["Sc", "6c", 0, 0, 0.1219], ["Sc", "6c", 0, 0, 0.3725], ["Rh", "3a", 0, 0, 0], ["Pd", "6c", 0, 0, 0.2495], ["Zn", "3b", 0, 0, 0.5]], "relaxed_in": "r²SCAN", "starting_structure": "a calculated one from the Alexandria database"}, "ground_state": {"method": "r²SCAN", "program": "our DFT code", "energy_above_hull_meV_per_atom": 13, "magnetic_order": "none"}, "run_times": {"this_property": ["Our DFT code, r²SCAN single point with Bader charges (8 atoms, 784 k-points): 14 s on 4 vCPUs (AMD EPYC)."]}}